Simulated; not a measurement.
{"property": "hyperfine couplings of a paramagnetic defect, as ESR and ENDOR would see them", "host": "polar orthorhombic HfO₂", "formula": "HfO2", "defect": "Sc on a site of Hf next to Sc on a site of Hf", "symbol": "Sc_Hf–Sc_Hf", "charge": -1, "spin_S": "1/2", "method": "Every coupling is calculated by DFT, and not measured, in the plane-wave PAW program VASP 6.6.1 (a patched build), with the tensors as in Szász, Hornos, Marsman and Gali (Phys. Rev. B 88, 075202). Each is under its method's name: the screened hybrid HSE06; DD-PBE0, an unscreened hybrid with a share of 1/ε∞ = 0.212 of exact exchange (with ε∞ from r²SCAN in our DFT code); the meta-GGA r²SCAN; or the GGA PBEsol. With less exact exchange a trapped carrier tends to spread further. The cell has 144 sites, on r²SCAN's lattice from our DFT code, with the Γ point alone, a cutoff of 400 eV and the PAW files Hf_sv, O and Sc_sv. The starting structure and the spin came from an earlier search over sites, shapes and spins, in r²SCAN and HSE06 in our DFT code. HSE06 relaxed it at that spin, aiming at forces under 0.05 eV/Å. Each method was then made self-consistent at that one structure and spin, from HSE06's orbitals. The contact term includes VASP's perturbative term for the core's polarisation at O and Sc, which VASP finds with a GGA's potential in every method. It leaves out the frozen core's polarisation at Hf. No quadrupole coupling is given for Hf, as the field gradient there depends too much on the PAW file or on spin–orbit coupling. The calculation is scalar-relativistic, with no spin–orbit coupling, and so has no g shift and no orbital term. It has no vibrations either. Nuclear spins, moments and abundances are from EasySpin's table, after Stone (IAEA INDC(NDS)-0658 and 0650).", "lab_check": "For nuclei other than transition-metal guests' own, the method passed its check against 73 measured couplings of 45 centres: HSE06's median error in a coupling's size was 7%, with 65 within 30%. DD-PBE0's was 7%, r²SCAN's 10% and PBEsol's 19%. HSE06's median error in 16 measured quadrupole couplings' sizes was 8%, and 58 of 71 centres had the point group of their source's model. Signs weren't checked, and many of the measured values were read from abstracts or from others' tables. Another 8 measured centres have no finished calculation.", "known_error": "In tests in HSE06 on a few centres, the largest coupling of the atom with the most spin changed by up to 7% in a cell twice as large (5 centres, in SiC, AlN, Si₃N₄ and HfO₂), by up to 3% with a higher cutoff and finer grids (9 centres), and by under 1% when relaxed further (10). In the first two of those tests, weaker couplings changed by up to 11% and 6%. All of those were at the Γ point. For five more centres in smaller cells of InGaZnO₄, In₂O₃ and ZnO, three of them at a mean-value point, the higher cutoff and finer grids changed none by over 4%. In narrower gaps the spin reaches further, and the errors are larger: for Se⁺ in Si, in PBEsol, 512 sites on a mesh changed the nearest Si's coupling by about 20%, and a weaker one by over a factor of two. Each PAW file was tested on a few small radicals or free ions, against all-electron X2C in PySCF in the same functional, with the coupling's operator by our own code. Each isotope below has VASP's error in a for the worst test with s-like spin, and for the worst with pure p or d spin, whose a comes from polarisation alone, where there was such a test. Those errors are percentages of the all-electron HSE06 value, and a positive one lies on the side away from zero. With p or d spin, much of r²SCAN's and PBEsol's difference from HSE06 in a is this error in the core's treatment, so b and the atoms' spins compare the functionals more fairly. The field gradients weren't tested in that way. Quadrupole couplings of B, Zn, Ga, Ge and In may be somewhat off. Searching 61 defects again, with three times the random moves, found a lower state at 7 of their 183 stable charges (4%).", "definitions": "Couplings are for H = S·A·I, with the state's whole spin S, and include the sign of the isotope's magnetic moment. The isotropic part a is the contact term. The axial part b is half of the dipolar principal value of largest size, so an axial tensor has a + 2b along its axis and a − b across it. At g = 2, 28.0 MHz splits a line by 1 mT. Vzz is the electric field gradient's principal value of largest size, and η is |Vxx − Vyy|/|Vzz|. In the methods other than HSE06, b and Vzz are from the principal values whose axes lie nearest to HSE06's. An atom's spin is the net spin, in electrons, of all the space that is nearer to it than to any other atom, so a vacancy's is shared among its neighbours. The parts by angular momentum are those within its PAW sphere, which misses much of a diffuse orbital and can take in some of a neighbour's. Places are in Å from the defect's middle. They and the axes are in the Cartesian frame of the primitive cell below. A small v is a vacancy.", "notes": ["In the search this charge was never the lowest, at any Fermi level in the gap, so it would be seen only out of equilibrium, as after light or irradiation.", "In the search for starts this host's cell held electrons even around isovalent Zr, so a weakly held electron may be partly the host's own."], "structure_in_HSE06": {"in_words": "One Sc lies on a 7-fold site of Hf, with 7 O at 2.11 to 2.31 Å. One Sc lies on a 7-fold site of Hf, with 7 O at 2.06 to 2.29 Å. Those two atoms are 3.95 Å apart.", "atoms_as_element_x_y_z_spin": ["Sc 1.37 -1.42 0.00 -0.01", "Sc -1.37 1.42 0.00 -0.01", "O -2.14 -0.31 -0.80 0.06", "O -2.75 2.39 1.22 0.00", "O -0.09 -2.32 1.22 0.00", "O 2.56 -2.71 1.23 0.00", "O 2.41 -2.73 -1.34 0.00", "O 0.42 0.32 -0.82 0.84", "O 3.04 -0.30 -0.79 0.03", "O 1.86 -0.30 1.79 0.01", "O -0.77 0.39 1.82 0.00", "O -0.24 2.74 -1.35 0.00", "O -0.08 2.75 1.21 0.00", "O -2.94 2.42 -1.35 0.00", "O -0.27 -2.31 -1.35 0.02"]}, "spin_on_all_atoms_by_element": {"HSE06": {"Hf": -0.01, "O": 1.03, "Sc": -0.02}, "DD-PBE0": {"Hf": -0.01, "O": 1.04, "Sc": -0.02}, "r²SCAN": {"Hf": -0.02, "O": 1.04, "Sc": -0.02}, "PBEsol": {"Hf": -0.02, "O": 1.04, "Sc": -0.02}}, "isotopes": {"⁴⁵Sc": {"I": "7/2", "γ/2π_MHz/T": 10.359, "Q_barn": -0.22, "natural_abundance_percent": 100.0, "tests_on_radicals": {"with pure d spin": {"all_electron_a_in_HSE06_MHz": -230, "VASP's_error_percent": {"HSE06": 3, "r²SCAN": -24, "PBEsol": 4}}, "with s-like spin": {"all_electron_a_in_HSE06_MHz": 1569, "VASP's_error_percent": {"HSE06": -4, "r²SCAN": 1, "PBEsol": -4}}, "VASP's_error_in_b_in_HSE06_percent": 13}}, "¹⁷O": {"I": "5/2", "γ/2π_MHz/T": -5.774, "Q_barn": -0.0256, "natural_abundance_percent": 0.038, "tests_on_radicals": {"with s-like spin": {"all_electron_a_in_HSE06_MHz": -275, "VASP's_error_percent": {"HSE06": 3, "r²SCAN": 15, "PBEsol": 6}}, "with pure p spin": {"all_electron_a_in_HSE06_MHz": -58.8, "VASP's_error_percent": {"HSE06": 5, "r²SCAN": 69, "PBEsol": 19}}, "VASP's_error_in_b_in_HSE06_percent": 2}}, "¹⁷⁷Hf": {"I": "7/2", "γ/2π_MHz/T": 1.728, "Q_barn": 3.37, "natural_abundance_percent": 18.6, "tests_on_radicals": {"with pure d spin": "none", "with s-like spin": {"all_electron_a_in_HSE06_MHz": 511, "VASP's_error_percent": {"HSE06": 10, "r²SCAN": 10, "PBEsol": 12}}, "VASP's_error_in_b_in_HSE06_percent": -7}}}, "about_the_shells": "No symmetry was imposed on the runs. The approximate point group has those of the crystal's operations that keep the nearby atoms within 0.07 Å (0.2 Å in a flexible network, if its bonds match), and the main spins and their couplings within 15%, in HSE06 or on a mesh if one was run. Spins and tensors are averaged over it, since the supercell and its k-point often have less symmetry than the defect. Where they split like nuclei by more than that, the group found is too low. A shell is the nuclei of one element that lie about as far from the defect's middle and whose principal values match within about 5% of the largest, by symmetry or by chance. Its values are their mean, and its place, neighbours and axis are those of one of them. Only the defect's own atoms, those with the most spin and the most strongly coupled are given, and none that lies nearly as close to the defect's image in the next cell. The values are for one frozen structure, whose spin can be gathered on fewer atoms than ESR finds. A real centre that hops or tunnels between like distortions shows their average, and one on another of the host's sites may differ.", "approximate_point_group": "C1", "shells": [{"nucleus": "⁴⁵Sc", "count": 1, "role": "the defect's own", "place_Å": "1.37 -1.42 0.00", "from_the_nearest_atom_with_the_most_spin_Å": 2.15, "neighbours": "7 O at 2.11 to 2.31 Å", "spin_on_each_atom": {"HSE06": -0.011, "DD-PBE0": -0.011, "r²SCAN": -0.013, "PBEsol": -0.011}, "spin_in_its_sphere_in_HSE06": {"s": -0.002, "p": -0.003, "d": -0.011}, "isotropic_a_MHz": {"HSE06": -15.9, "DD-PBE0": -15.3, "r²SCAN": -18.1, "PBEsol": -11.4}, "core's_part_of_a_in_HSE06_MHz": 1.53, "axial_b_MHz": {"HSE06": -0.31, "DD-PBE0": -0.32, "r²SCAN": -0.28, "PBEsol": -0.28}, "principal_values_in_HSE06_MHz": [-16.5, -15.7, -15.4], "axis_of_b_in_HSE06": "0.90 0.28 0.33", "quadrupole_coupling_eQVzz/h_MHz": {"HSE06": 9.12, "DD-PBE0": 9.03, "r²SCAN": 8.77, "PBEsol": 8.03}, "η_in_HSE06": 0.92}, {"nucleus": "⁴⁵Sc", "count": 1, "role": "the defect's own", "place_Å": "-1.37 1.42 0.00", "from_the_nearest_atom_with_the_most_spin_Å": 2.26, "neighbours": "7 O at 2.06 to 2.29 Å", "spin_on_each_atom": {"HSE06": -0.01, "DD-PBE0": -0.01, "r²SCAN": -0.011, "PBEsol": -0.009}, "spin_in_its_sphere_in_HSE06": {"s": -0.001, "p": -0.002, "d": -0.01}, "isotropic_a_MHz": {"HSE06": -11.0, "DD-PBE0": -10.7, "r²SCAN": -12.9, "PBEsol": -8.53}, "core's_part_of_a_in_HSE06_MHz": 1.32, "axial_b_MHz": {"HSE06": 0.49, "DD-PBE0": 0.51, "r²SCAN": 0.54, "PBEsol": 0.66}, "principal_values_in_HSE06_MHz": [-11.7, -11.3, -10.0], "axis_of_b_in_HSE06": "0.74 -0.02 -0.67", "quadrupole_coupling_eQVzz/h_MHz": {"HSE06": 14.9, "DD-PBE0": 14.9, "r²SCAN": 15.0, "PBEsol": 14.6}, "η_in_HSE06": 0.38}, {"nucleus": "¹⁷O", "count": 1, "role": "the one with the most spin in HSE06", "place_Å": "0.42 0.32 -0.82", "neighbours": "2 Sc at 2.15 to 2.26 Å and 1 Hf at 2.21 Å", "spin_on_each_atom": {"HSE06": 0.84, "DD-PBE0": 0.82, "r²SCAN": 0.75, "PBEsol": 0.584}, "spin_in_its_sphere_in_HSE06": {"s": 0.012, "p": 0.673}, "isotropic_a_MHz": {"HSE06": -46.3, "DD-PBE0": -43.1, "r²SCAN": -89.9, "PBEsol": -22.7}, "core's_part_of_a_in_HSE06_MHz": 106, "axial_b_MHz": {"HSE06": -125, "DD-PBE0": -122, "r²SCAN": -113, "PBEsol": -85.8}, "principal_values_in_HSE06_MHz": [-295, 78.7, 77.8], "axis_of_b_in_HSE06": "0.75 0.54 0.38", "quadrupole_coupling_eQVzz/h_MHz": {"HSE06": -14.5, "DD-PBE0": -14.1, "r²SCAN": -12.7, "PBEsol": -9.09}, "η_in_HSE06": 0.12}, {"nucleus": "¹⁷O", "count": 1, "place_Å": "-2.14 -0.31 -0.80", "from_the_nearest_atom_with_the_most_spin_Å": 2.64, "neighbours": "1 Sc at 2.06 Å and 2 Hf at 2.10 to 2.15 Å", "spin_on_each_atom": {"HSE06": 0.064, "DD-PBE0": 0.071, "r²SCAN": 0.09, "PBEsol": 0.116}, "spin_in_its_sphere_in_HSE06": {"s": 0.002, "p": 0.058}, "isotropic_a_MHz": {"HSE06": -12.8, "DD-PBE0": -12.3, "r²SCAN": -17.1, "PBEsol": -9.54}, "core's_part_of_a_in_HSE06_MHz": 9.41, "axial_b_MHz": {"HSE06": -11.3, "DD-PBE0": -12.2, "r²SCAN": -15.0, "PBEsol": -18.0}, "principal_values_in_HSE06_MHz": [-35.3, -1.61, -1.38], "axis_of_b_in_HSE06": "1.00 0.02 0.04", "quadrupole_coupling_eQVzz/h_MHz": {"HSE06": 1.76, "DD-PBE0": 1.75, "r²SCAN": 1.74, "PBEsol": 1.71}, "η_in_HSE06": 0.59}, {"nucleus": "¹⁷O", "count": 1, "place_Å": "3.04 -0.30 -0.79", "from_the_nearest_atom_with_the_most_spin_Å": 2.69, "neighbours": "2 Hf at 2.02 to 2.10 Å and 1 Sc at 2.16 Å", "spin_on_each_atom": {"HSE06": 0.035, "DD-PBE0": 0.039, "r²SCAN": 0.056, "PBEsol": 0.081}, "spin_in_its_sphere_in_HSE06": {"s": 0.001, "p": 0.032}, "isotropic_a_MHz": {"HSE06": -5.57, "DD-PBE0": -5.39, "r²SCAN": -8.79, "PBEsol": -4.57}, "core's_part_of_a_in_HSE06_MHz": 5.17, "axial_b_MHz": {"HSE06": -6.37, "DD-PBE0": -7.01, "r²SCAN": -9.56, "PBEsol": -12.7}, "principal_values_in_HSE06_MHz": [-18.3, 0.91, 0.7], "axis_of_b_in_HSE06": "0.91 -0.41 0.06", "quadrupole_coupling_eQVzz/h_MHz": {"HSE06": 1.03, "DD-PBE0": 0.95, "r²SCAN": 0.79, "PBEsol": 0.81}, "η_in_HSE06": 0.96}, {"nucleus": "¹⁷⁷Hf", "count": 1, "place_Å": "0.97 1.43 -2.66", "from_the_nearest_atom_with_the_most_spin_Å": 2.21, "neighbours": "7 O at 2.04 to 2.21 Å", "spin_on_each_atom": {"HSE06": -0.01, "DD-PBE0": -0.01, "r²SCAN": -0.01, "PBEsol": -0.008}, "spin_in_its_sphere_in_HSE06": {"p": -0.001, "d": -0.01}, "isotropic_a_MHz": {"HSE06": -16.7, "DD-PBE0": -16.2, "r²SCAN": -16.2, "PBEsol": -12.6}, "axial_b_MHz": {"HSE06": 0.36, "DD-PBE0": 0.33, "r²SCAN": 0.29, "PBEsol": 0.02}, "principal_values_in_HSE06_MHz": [-17.3, -16.9, -16.0], "axis_of_b_in_HSE06": "-0.41 0.83 0.38"}, {"nucleus": "¹⁷O", "count": 1, "place_Å": "-0.76 0.39 -3.30", "from_the_nearest_atom_with_the_most_spin_Å": 2.75, "neighbours": "3 Hf at 2.04 to 2.16 Å", "spin_on_each_atom": {"HSE06": 0.025, "DD-PBE0": 0.026, "r²SCAN": 0.029, "PBEsol": 0.031}, "spin_in_its_sphere_in_HSE06": {"s": 0.001, "p": 0.023}, "isotropic_a_MHz": {"HSE06": -5.62, "DD-PBE0": -5.34, "r²SCAN": -6.37, "PBEsol": -3.8}, "core's_part_of_a_in_HSE06_MHz": 3.74, "axial_b_MHz": {"HSE06": -4.76, "DD-PBE0": -4.93, "r²SCAN": -5.27, "PBEsol": -5.18}, "principal_values_in_HSE06_MHz": [-15.1, -0.91, -0.8], "axis_of_b_in_HSE06": "0.37 0.03 0.93", "quadrupole_coupling_eQVzz/h_MHz": {"HSE06": 2.31, "DD-PBE0": 2.27, "r²SCAN": 2.16, "PBEsol": 1.97}, "η_in_HSE06": 0.71}, {"nucleus": "¹⁷O", "count": 1, "place_Å": "-0.27 -2.31 -1.35", "from_the_nearest_atom_with_the_most_spin_Å": 2.77, "neighbours": "3 Hf at 2.11 to 2.19 Å and 1 Sc at 2.31 Å", "spin_on_each_atom": {"HSE06": 0.02, "DD-PBE0": 0.021, "r²SCAN": 0.022, "PBEsol": 0.021}, "spin_in_its_sphere_in_HSE06": {"s": 0.001, "p": 0.018}, "isotropic_a_MHz": {"HSE06": -4.2, "DD-PBE0": -3.75, "r²SCAN": -3.94, "PBEsol": -0.82}, "core's_part_of_a_in_HSE06_MHz": 3.0, "axial_b_MHz": {"HSE06": -3.92, "DD-PBE0": -4.01, "r²SCAN": -4.15, "PBEsol": -3.66}, "principal_values_in_HSE06_MHz": [-12.0, -0.31, -0.25], "axis_of_b_in_HSE06": "0.35 0.93 0.11", "quadrupole_coupling_eQVzz/h_MHz": {"HSE06": -1.41, "DD-PBE0": -1.43, "r²SCAN": -1.49, "PBEsol": -1.39}, "η_in_HSE06": 0.34}], "agreement_between_methods": {"about": "Each is against HSE06. The overlap is 1 − Σ|s − s′|/Σ(|s| + |s′|) over all atoms, and is 1 where their spins are the same. The counts and the mean are over the shells above that have a principal value of 5 MHz or more in HSE06, and the mean is of the changes' sizes, in the principal value whose axis lies nearest to that of HSE06's largest. DD-PBE0 has nearly HSE06's share of exact exchange in this host, so their agreement is little test.", "DD-PBE0": {"overlap_of_the_atoms'_spins": 0.98, "shells_with_the_same_sign_of_a": "8 of 8", "same_strongest_shell": true, "mean_change_in_the_largest_principal_value_percent": 3}, "r²SCAN": {"overlap_of_the_atoms'_spins": 0.91, "shells_with_the_same_sign_of_a": "8 of 8", "same_strongest_shell": true, "mean_change_in_the_largest_principal_value_percent": 17}, "PBEsol": {"overlap_of_the_atoms'_spins": 0.76, "shells_with_the_same_sign_of_a": "8 of 8", "same_strongest_shell": true, "mean_change_in_the_largest_principal_value_percent": 30}}, "host_crystal": {"space_group": "Pca2_1", "primitive_cell_Å": ["0.0000 5.0301 0.0000", "0.0000 0.0000 5.0588", "5.2461 0.0000 0.0000"], "supercell_matrix": [[-2, 1, -1], [1, -2, -1], [-1, -2, 1]], "nearest_image_Å": 12.4}, "run_times": ["a rough start in PBEsol or PBEsol+U, an HSE06 relaxation, and the couplings in HSE06 and then in the three other methods, in VASP (144 atoms): 5,790 s on 16 vCPUs (Intel Xeon)."]}